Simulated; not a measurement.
{"formula": "Cs5P5Se12", "space_group": "P-4", "property": "relaxed structure and ground state", "method": {"name": "vdW-DF2", "program": "VASP 6.6.1", "in_general": "The crystal is relaxed with density functional theory in VASP, a plane-wave PAW code, using vdW-DF2, a nonlocal van der Waals functional, with spin. DFT starts from a learned potential's guess (PET-MAD or PET-OMat) where that lies near the starting structure, and from the starting structure too where the guess goes far. A few collinear magnetic orders are tried wherever a moment survives, and the relaxation keeps the starting symmetry unless such an order lowers it. All this is at 0 K, for perfectly ordered crystals, without zero-point energy, spin–orbit coupling or a Hubbard U. VASP gives the energies, forces and stresses, and our own optimiser moves the atoms and the cell, with the stress corrected for the finite cutoff."}, "values": {"volume_Å3_per_atom": 36.9, "density_g_per_cm3": 3.61, "formation_energy_eV_per_atom": -0.619, "band_gap_eV": 0.97, "least_direct_gap_eV": 0.97, "magnetic_order": "none"}, "structure": {"cell": {"a": 14.437, "c": 7.79}, "sites": [["Cs", "2e", 0, 0, 0.2476], ["Cs", "4h", 0.0261, 0.3248, 0.2572], ["Cs", "4h", 0.3142, 0.347, 0.7306], ["P", "2g", 0, 0.5, 0.7653], ["P", "4h", 0.1176, 0.7458, 0.7466], ["P", "4h", 0.2059, 0.6057, 0.7293], ["Se", "4h", 0.0308, 0.3108, 0.7487], ["Se", "4h", 0.1314, 0.5182, 0.9565], ["Se", "4h", 0.1528, 0.8253, 0.5086], ["Se", "4h", 0.1558, 0.8176, 0.9904], ["Se", "4h", 0.1723, 0.5334, 0.4838], ["Se", "4h", 0.3532, 0.6243, 0.7884]], "relaxed_in": "vdW-DF2", "starting_structure": "a measured one from the Crystallography Open Database", "before_relaxation": {"space_group": "P-4", "cell": {"a": 13.968, "c": 7.546}, "sites": [["Cs", "2e", 0, 0, 0.2477], ["Cs", "4h", 0.0355, 0.324, 0.2544], ["Cs", "4h", 0.3124, 0.3453, 0.7288], ["P", "2g", 0, 0.5, 0.754], ["P", "4h", 0.1125, 0.7436, 0.7463], ["P", "4h", 0.1994, 0.6076, 0.7322], ["Se", "4h", 0.0355, 0.3129, 0.7479], ["Se", "4h", 0.1275, 0.5222, 0.9526], ["Se", "4h", 0.1473, 0.822, 0.5089], ["Se", "4h", 0.1492, 0.8144, 0.991], ["Se", "4h", 0.1651, 0.5356, 0.4867], ["Se", "4h", 0.3466, 0.6302, 0.7868]]}}, "measured": ["Measured at 292 K: a = 13.968 Å and c = 7.546 Å (Chung et al., Chemical Communications, 2007; COD 7102351). The relaxed volume is 10.3% larger. In the measured cell, the relaxed fractional coordinates put every atom within 0.14 Å of its measured place."], "notes_on_the_results": {"notes": ["Relaxed Cs₅P₅Se₁₂: space group P-4, 44 atoms in the primitive cell, 36.90 Å³ per atom, 3.61 g/cm³", "Neighbours: Cs1 has 8 Se at 3.85 to 4.00 Å, 2 Cs at 3.86 and 3.93 Å and 2 P at 4.04 Å [2 more Se at 4.51 Å]. Cs2 has 10 Se at 3.76 to 4.08 Å. Cs3 has 9 Se at 3.74 to 4.14 Å [1 more Se at 4.64 Å]. P1 has 4 Se (2 at 2.43 and 2 at 2.77 Å, the nearest two 104° apart). P2 has 3 Se (1 at 2.23, 1 at 2.24 and 1 at 2.29 Å), 1 P at 2.39 Å and 1 Cs at 4.04 Å. P3 has 3 Se (1 at 2.19, 1 at 2.23 and 1 at 2.43 Å) and 1 P at 2.39 Å. Se1 has 2 P at 2.29 and 2.77 Å (102° apart) and 3 Cs (1 at 3.83, 1 at 3.97 and 1 at 4.13 Å). Se2 has 2 P at 2.43 Å (87° apart) and 3 Cs (1 at 3.95, 1 at 3.97 and 1 at 4.02 Å). Se3 and Se4 have 1 P at 2.23 to 2.24 Å and 5 Cs at 3.76 to 4.00 Å. Se5 has 1 P at 2.23 Å and 4 Cs at 3.74 to 4.08 Å. Se6 has 1 P at 2.19 Å and 3 Cs (1 at 3.85, 1 at 4.07 and 1 at 4.14 Å).", "Formation energy: −0.619 eV per atom, from bcc Cs (space group Im-3m), black P (space group Cmce; measured enthalpies usually start from red P or else from white P, which lies higher) and trigonal Se (space group P3_121).", "Magnetism: no moments survive from a start with parallel spins.", "Band gap (vdW-DF2): 0.97 eV, direct, at Γ. The conduction bands are as low at M, to within 0.01 eV."]}, "run_times": {"this_calculation": ["The learned potential PET-MAD, first guess at the structure, which DFT may not use (44 atoms): 14 s on 4 vCPUs (AMD EPYC).", "VASP, vdW-DF2 single point (44 atoms, 4 k-points, spin-polarised, light settings): 5.4 min on 32 vCPUs (Intel Xeon).", "The learned potential PET-OMat, finite-difference Hessian to precondition DFT's relaxation, 3 runs (44 atoms): 13 to 23 s each on 4 vCPUs (AMD EPYC), summing to 50 s.", "VASP, vdW-DF2 relaxation, 3 runs (44 atoms): from 15 min (12 k-points, 3 steps) to 19 min (4 k-points, 7 steps) on 32 vCPUs (Intel Xeon), summing to 50 min.", "VASP, vdW-DF2 single point with band energies (44 atoms, 12 k-points, bands at 39 k-points): 19 min on 32 vCPUs (AMD EPYC).", "Together these used 40 vCPU-hours."]}}